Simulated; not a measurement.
{"formula": "Ta3Nb4Mo4", "space_group": "C2/m", "property": "electric field gradients and quadrupole couplings", "method": {"name": "r²SCAN", "program": "dft", "known_error": "In our tests on 74 crystals, 83 quadrupole couplings of various elements lay typically 10% from the measured ones, and within 25% four times in five, though small ones can be far off."}, "notes": ["Spin–orbit coupling is left out, which can move the gradients at and beside Ta. In our tests it moved some heavy elements' by next to nothing, and Bi's in Bi₂Se₃ by over half."], "caution": "Some of these results are doubtful; see the notes after them.", "values": {"sites": null}, "structure": {"cell": {"a": 28.771, "b": 4.544, "c": 2.871, "beta": 93.34}, "sites": [["Ta", "2a", 0, 0, 0], ["Ta", "4i", 0.3622, 0, 0.925], ["Nb", "4i", 0.1836, 0, 0.4661], ["Nb", "4i", 0.4533, 0, 0.616], ["Mo", "4i", 0.0921, 0, 0.7215], ["Mo", "4i", 0.2723, 0, 0.182]], "relaxed_in": "r²SCAN", "starting_structure": "a calculated one from the Alexandria database"}, "ground_state": {"method": "r²SCAN", "program": "dft", "energy_above_hull_meV_per_atom": 60, "magnetic_order": "none"}, "notes_on_the_results": {"notes": ["The gradients are for atoms at rest. Vzz is the tensor's principal value of largest size, in 10²¹ V/m², and η its asymmetry. C_Q is the size of eQVzz/h, for ⁹³Nb, which has spin 9/2 and Q = −320 mb (Stone, IAEA, INDC(NDS)-0833, 2021). A site's number counts its element's sites in the structure's order. None is given as a value, since a gradient at Nb didn't settle.", "At Nb1, Vzz = −0.70 towards a neighbouring Mo and η = 0.92, so ⁹³Nb has C_Q = 5.39 MHz and its highest NQR line at 0.833 MHz. A coarser mesh of k-points changes it by 9%.", "The gradient at Nb2 didn't settle, since its Vzz of about −1.36 changes by 0.41 on a coarser mesh of k-points.", "By Löwdin's projections, Nb1's d orbitals hold 4.34 electrons, and dxy + dx²−y² − (dxz + dyz)/2 − dz² is +0.03, with z along the axis of Vzz. These counts move charge from anions to cations, so they compare only between sites with like neighbours, and to about 0.03 electron. A positive imbalance makes Vzz more positive, but uneven p orbitals, which aren't counted, often outweigh it.", "Vzz at other sites: Ta1 −8.10, Ta2 −2.59, Mo1 +0.27, Mo2 −1.44. Vzz at Ta2 is unsure, since it changes much with the k-points.", "At another element's site that isn't called unsure, a coarser mesh of k-points may change the gradient by up to a quarter, or by 0.04 × 10²¹ V/m² where it is small."]}, "run_times": {"this_property": ["r²SCAN single point with electric field gradients, 2 runs (11 atoms): 24 s (504 k-points) and 39 s (990 k-points) on 16 vCPUs (Intel Xeon).", "r²SCAN single point (11 atoms, 504 k-points): 36 s on 16 vCPUs (Intel Xeon).", "Together these used 26 vCPU-minutes."]}}